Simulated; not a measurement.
{"formula": "Cd5Te4Se", "space_group": "P3m1", "property": "lattice thermal conductivity", "of": {"temperature_K": 600}, "method": {"name": "the phonons' Boltzmann equation with three-phonon, four-phonon and isotope scattering, and wave-like tunnelling between branches, on forces from r²SCAN+rVV10", "program": "The DFT code, phono3py 4.13 and FourPhonon 1.3, with our own scripts for the force constants", "known_error": "In our tests near 300 K, some in PBEsol, crystals that were too anharmonic for this method or had imaginary modes came out at 0.3 to 4 times the measured value."}, "notes": ["Te and Se are ordered here on sites with like surroundings, over which a real sample may mix them at random. The conductivity is the ordered model's. Scattering by disorder is left out, so the disordered alloy's may be several times lower, above all where it mixes unlike masses.", "An element's sites are numbered in the order in which the structure lists them.", "Wavevectors q are in the reciprocal axes of the conventional cell.", "The values leave out spin–orbit coupling.", "The remaining notes are on the crystal's structure and ground state.", "Without spin–orbit coupling, a narrow gap in r²SCAN+rVV10 of a compound of Sb, Te, Hg or Tl can be too wide as well as too narrow.", "With spin–orbit coupling a gap in r²SCAN+rVV10 is usually too narrow, so it needn't be nearer the real one than the gap without."], "caution": "Some of these results are doubtful; see the notes after them.", "structure": {"cell": {"a": 4.546, "c": 37.244}, "sites": [["Cd", "1a", 0, 0, 0], ["Cd", "1a", 0, 0, 0.1928], ["Cd", "1a", 0, 0, 0.3853], ["Cd", "1a", 0, 0, 0.5902], ["Cd", "1a", 0, 0, 0.795], ["Cd", "1b", "1/3", "2/3", 0.0901], ["Cd", "1b", "1/3", "2/3", 0.2829], ["Cd", "1b", "1/3", "2/3", 0.4877], ["Cd", "1b", "1/3", "2/3", 0.6926], ["Cd", "1b", "1/3", "2/3", 0.8973], ["Te", "1a", 0, 0, 0.1167], ["Te", "1a", 0, 0, 0.3096], ["Te", "1a", 0, 0, 0.5144], ["Te", "1a", 0, 0, 0.7192], ["Te", "1a", 0, 0, 0.9239], ["Te", "1b", "1/3", "2/3", 0.412], ["Te", "1b", "1/3", "2/3", 0.6168], ["Te", "1b", "1/3", "2/3", 0.8216], ["Se", "1b", "1/3", "2/3", 0.019], ["Se", "1b", "1/3", "2/3", 0.2118]], "relaxed_in": "r²SCAN+rVV10", "starting_structure": "a calculated one from the Alexandria database"}, "values": {"conductivity_W_per_m_K": null}, "ground_state": {"method": "r²SCAN+rVV10", "program": "dft", "energy_above_hull_meV_per_atom": 14, "magnetic_order": "none"}, "notes_on_the_results": {"notes": ["The conductivity isn't settled, since in displacements as large as thermal motion's at 600 K the cubic forces are 35.9% of the harmonic ones, and we trust force constants of the lattice at rest only up to 30%. The fitted force constants give no imaginary phonon.", "Its phonons' widths are on average 8.2% of their frequencies, where we trust this perturbation theory only up to 8%. Without four-phonon scattering, whose calculated rates are unsure once they are so high, the mean width would be 4.7%. The solution itself came to 1.23 W/(m K), as a mean over directions. That and the figures below may be far off, and count as no values. In our tests, crystals that were too anharmonic mostly came out at 0.4 to 0.9 times their measured conductivities, but CuI at 4 times. The force constants were fitted to the forces in 70 randomly displaced supercells, with Born charges found by perturbation theory with r²SCAN.", "By direction, the solution came to 1.25 W/(m K) in the plane of a and b, and 1.18 along c.", "The heat capacity is 1.23 MJ/(m³ K). In displacements as large as classical thermal motion's, the cubic forces are 36% of the harmonic ones. The strongest bonds set that figure, which says little of a loosely held atom. Over all the modes, most of which carry little heat, the phonons' widths are on average 8.2% of their frequencies, and would be 4.7% without four-phonon scattering. Four-phonon collisions make 42% of the scattering of those that carry the heat.", "Half of the heat is carried by phonons below 25 cm⁻¹, and nine tenths below 71, in a spectrum that reaches 192. Half is carried by free paths of over 28 nm, in modes that hold 1.0% of the heat capacity. Half is carried by phonons that are faster than 1.4 km/s, and half by those that live longer than 19 ps. These medians follow whichever modes still carry the heat, so more scattering can raise them.", "By frequency, 38% of the heat is carried below 20 cm⁻¹, and from there, in steps of 10 cm⁻¹, the shares are 25, 12, 7, 5, 2, 2, 3 and 3%, with 2% above 100. By branch, counted from the lowest at each wavevector, the first 6 carry 11, 14, 8, 8, 8 and 3%, and the other 54 together 49%.", "These are the 8 modes with the largest shares of the heat on this mesh of 363 wavevectors, each with its number of equivalent wavevectors, its frequency, speed and lifetime, and their joint share: branch 9 at q = (1/11, 0, 0), ×6, 25 cm⁻¹, 3.1 km/s, 20 ps, 4.6%; branch 5 at q = (0, 0, 1/3), ×2, 11 cm⁻¹, 3.6 km/s, 160 ps, 4.3%; branch 2 at q = (1/11, 0, 0), ×6, 11 cm⁻¹, 1.4 km/s, 90 ps, 4.0%; branch 1 at q = (1/11, 0, 1/3), ×6, 11 cm⁻¹, 1.3 km/s, 73 ps, 2.4%; branch 1 at q = (1/11, 0, 0), ×6, 10 cm⁻¹, 1.3 km/s, 60 ps, 2.2%; branch 2 at q = (1/11, 0, 1/3), ×6, 11 cm⁻¹, 1.3 km/s, 59 ps, 2.0%; branch 2 at q = (0, 1/11, 1/3), ×6, 11 cm⁻¹, 1.3 km/s, 59 ps, 1.9%; branch 12 at q = (1/11, 0, 1/3), ×6, 27 cm⁻¹, 3.0 km/s, 11 ps, 1.9%. The modes nearest Γ also stand for the longer waves that the mesh misses, so their shares, and those of the lowest frequencies, depend on the mesh. The four-phonon rates are sampled at random, so the lifetime and share of a mode that is scattered mostly that way can be far off.", "It would be 95% higher without four-phonon scattering, the same with one isotope of each element, and 1% lower by relaxation times, which treat every collision as resisting the flow. The rise without four-phonon scattering is more than those collisions' share suggests, partly since it rests on modes with little other scattering, which are sampled coarsely. Tunnelling between modes gives 15% of it, or 0.18 W/(m K), which is left out of the shares of the heat above. Our own correction for the longest sound waves, which phono3py's mesh samples poorly, gives 6% of the conductivity. In grains of 100 nm, whose walls scatter every phonon, it is 0.91 W/(m K), or 74% as much. That includes 0.18 W/(m K) of tunnelling, which was calculated again with the walls' scattering added to the modes' widths. Of the heat in those grains, tunnelling aside, half is carried below 30 cm⁻¹ and nine tenths below 84, and the lowest three branches carry 25%. With tunnelling, the conductivity within such a grain is 0.96 W/(m K) along a, 0.96 along b and 0.81 along c. Tunnelling isn't calculated again for the mean values without four-phonon scattering and with one isotope of each element, but is held at 0.18 W/(m K).", "By the fitted force constants, the lowest optical mode at Γ is 12 cm⁻¹, moving the atoms mostly perpendicular to c, with 50% of its kinetic energy on Cd and 43% on Te (11% on Te4); and the lowest mode of the waves that double the cell, at A, is 6 cm⁻¹, moving the atoms mostly perpendicular to c, with 49% of its kinetic energy on Cd and 44% on Te. Under 40 cm⁻¹ the fit can be off by tens of cm⁻¹, and can hide a weak instability. A mode can be low because its atoms are heavy, so these shares needn't show which atom is held most loosely.", "At 600 K its phonons are strongly damped. Heat then also shifts their frequencies, which is left out, and can change the value by a third or more.", "In its harmonic spectrum, by frozen waves, a mode at Γ or on the zone's boundary is too soft, beside the calculation's noise, to be sure of its frequency or that it's real.", "The remaining notes are on the crystal's structure and ground state.", "The ground state's band edges weren't searched for again with spin–orbit coupling, so its gap with that may be too wide."]}, "run_times": {"this_property": ["Drawing of randomly displaced supercells: 2 s on 4 vCPUs (AMD EPYC).", "r²SCAN+rVV10 single point, 74 runs: from 30 s (80 atoms, 4 k-points) to 3.4 min (100 atoms, 6 k-points) on 16 vCPUs, summing to 81 min.", "r²SCAN DFPT permittivity and Born charges with their ground state (20 atoms, 64 k-points, 288-point k-mesh for the density and further k-points of its own for the field's response): 8.4 min on 16 vCPUs (AMD EPYC).", "phono3py and FourPhonon, phonon Boltzmann transport with three-phonon scattering and randomly sampled four-phonon processes, after a fit of force constants to given forces (20 atoms, 363 three-phonon q-points): 7.1 min on 16 vCPUs (AMD EPYC).", "Together these used 26 vCPU-hours."]}}